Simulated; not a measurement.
{"subject": "A step of wet etching: the Si–O bond of Si(OSiH₃)₂F–OSiH₃, attacked in water by two HF, with 3 further water molecules", "context": "The cluster is a free molecule that stands for one site of SiO₂, with no lattice to hold it. The etchant is met in concentrated HF. Clusters and etchants are crossed systematically, so this needn't be a workable etch, and one step's rate isn't a film's etch rate.", "cluster_smiles": "F[Si:1](O[SiH3])(O[SiH3])[O:2][SiH3]", "etchant_smiles": "[FH:3].F", "numbered_atoms": "1 is the centre, 2 leaves it, and 3 or an atom like it attacks. Protons on N, O, S and halogens are free to move, so the names are of the starting forms.", "total_charge": 0, "method": {"search": "A learned potential (OrbMol-v2), with a correction for the solvent that we fitted to DFT, searched at random for the complexes, intermediates and saddles, with protons passing directly or by way of the other molecules. It kept only paths on which the named etchant breaks the named bond, though a water may bind the centre too, and which leave the cluster's other bonds whole. So an attack by another of the molecules, on another bond or on a capping group may be faster. Most of that search ran on a quicker network that we taught to copy the potential, which then refined the lowest. All structures are closed shells, so no path by way of radicals, or of the solid's own electrons and holes, was searched.", "structures_and_vibrations": "B3LYP-D4 in PySCF, in a C-PCM continuum of water with SMD's radii (but at least 2 Å for metals), then converged the lowest candidates, followed each saddle downhill to both its ends by relaxations in short steps, and gave the vibrations, by differences of its forces. Its basis is def2-SVP on H to F, and def2-TZVP on heavier atoms without the main groups' f functions, with diffuse functions on N, chalcogens and halogens. Every structure, vibration and energy here is from DFT or beyond. ", "energies": "Final energies are single points by PySCF, in the def2-TZVPD basis with density fitting, in SMD's continuum of water at 25 °C, with SMD18's radii for Br and I and at least 2 Å for each metal. Elements past Kr have def2's scalar-relativistic core potentials, and there is no other relativity, no spin–orbit coupling and no counterpoise correction. The second continuum is C-PCM, with 1.2 times the van der Waals radii (1.32 Å for H, and at least 2.4 Å for metals) and no surface tensions. The values in a vacuum are on the same structures. There most ions with two or more negative charges don't bind their last electrons, which only the basis holds in. CCSD(T) is a composite estimate of its basis limit in a vacuum, with ωB97M-V's solvation energy added: Hartree–Fock in quadruple zeta, MP2's correlation extrapolated from triple and quadruple zeta (both by PySCF), and Psi4's DLPNO-CCSD(T) less its local MP2 in triple zeta, with its normal cut-offs, but for a tight one on pairs and looser ones on triples. The bases are jun-cc-pV(n+d)Z for H, B to F and Al to Cl, cc-pwCVnZ for the d block, and aug-cc-pwCVnZ less its highest diffuse shell for the heavier p block, with core potentials from Cu on. The d block's outer cores and the heavier p block's d shells are correlated, and other cores are frozen. On 14 small reactions of ours, the local approximation was 0.014 eV (0.6% of their mean size) from canonical CCSD(T) on average, and at most 0.04 eV (3%), and bound every complex a little too weakly.", "charges_and_bond_orders": "Charges, Wiberg's bond orders (both in intrinsic atomic orbitals) and frontier levels are ωB97M-V's in SMD. Atoms are numbered by their lines in that point's own structure, and angles are in degrees.", "free_energies": "A free energy adds to each method's energy the zero-point and thermal terms of a rigid rotor and harmonic oscillator, with Grimme's free-rotor entropy for soft modes, at 1 mol/L. Each state is the lowest arrangement that was found for it, with no symmetry number or entropy of conformers, so values are for one bond. Changes of conformer and of hydrogen bonds, the moves of protons away from an intermediate's centre or within the reactants' and products' complexes, and a metal's uptake of water are all taken to be fast.", "barriers_and_rates": "The barrier is the largest rise in free energy along the path, from the separate reactants, their complex, or any intermediate that is reached before that rise's top. B3LYP-D4, with estimated thermal terms, judges which minima off the path are so reached. But where such a minimum seemed deep enough to raise the barrier, and its way in lay within about 30 kJ/mol of that top, ωB97M-V at 25 °C settles it for all methods. Every method's barrier is along the path that is lowest by ωB97M-V, which needn't be its own lowest. Rates are Eyring's, with no tunnelling or recrossing. The continuum is that of pure water at 25 °C at every temperature, which is a rough stand-in for a hot or concentrated bath, and its own entropy is counted in the energy. Bringing molecules together costs a gas's entropy here, so a barrier from the separate reactants probably grows too fast with temperature, by roughly 15 kJ/mol in 100 K, and these rates give no reliable activation energy."}, "known_errors": "These calculations missed their check against measurements, in every method. On 31 measured rates of molecules in water, ωB97M-V's barriers are 13 kJ/mol (17%) off on average, which is over a hundredfold in rate. It orders 49 of 53 clearly different pairs of molecules' rates rightly, but its differences are about as far off as the measured ones are large. Against 19 etch rates of Si, Ge and their compounds, each taken as one site's barrier, it's 27 kJ/mol (30%) off, and orders only 16 of 21 clear pairs rightly, so it doesn't predict selectivities. Its 22 activation energies are 30 kJ/mol (51%) too low on average. No molecule tested an oxidation, fluoride's attack on Si, or any bond of Si or Ge but Si–O, and nothing tested HfO₂, ZrO₂, a low-k film or any III–V compound but AlN. For Si–O bonds, ωB97M-V's barriers are 13 kJ/mol (19%) too high on average for four methylsiloxanes with H₃O⁺ and OH⁻, but 30 (30%) too low against six etch rates of silica. In our own tests, three new searches in place of the one, with an earlier and less thorough way of following them up, moved 102 barriers by 4 kJ/mol (6%) on average, 13 of them by over 10, and by at most 26. Converging and vibrating the structures again in a triple-zeta basis on every atom moved 21 smaller cases' barriers by 1.2 kJ/mol (1.4%) on average, and by at most 4. The forces leave out the grid's response. Adding it, on a finer grid, moved 34 structures' free energies by 0.3 kJ/mol on average (0.4% of a typical barrier), and by at most 3.", "separate_reactants": {"about": "The zero of every level is the cluster alone at 1 mol/L, and the etchant together with its waters at 1 mol/L, each in the continuum. That leaves out the coming together of HF and HF from a dilute bath, whose free energy is +4 kJ/mol by ωB97M-V at 1 mol/L, from three waters round each.", "cluster": {"centre": "Si2", "centre's_charge": 2.02, "centre's_neighbours": [{"atoms": "Si2–O7", "group": "O(Si), which leaves", "length_ang": 1.605, "bond_order": 0.75, "charge": -1.02, "hydrogen_bonds_accepted": 0}, {"atoms": "Si2–F1", "group": "F", "length_ang": 1.605, "bond_order": 0.63, "charge": -0.58, "hydrogen_bonds_accepted": 0, "angle_from_the_leaving_atom": 107}, {"atoms": "Si2–O3", "group": "O(Si)", "length_ang": 1.606, "bond_order": 0.75, "charge": -1.02, "hydrogen_bonds_accepted": 0, "angle_from_the_leaving_atom": 112}, {"atoms": "Si2–O5", "group": "O(Si)", "length_ang": 1.606, "bond_order": 0.75, "charge": -1.02, "hydrogen_bonds_accepted": 0, "angle_from_the_leaving_atom": 112}], "highest_filled_eV": -11.24, "lowest_empty_eV": 0.705}, "etchant_with_its_waters": {"molecules": "2 HF + 3 H₂O", "highest_filled_eV": -11.835}}, "mechanism": "associative: the centre takes a new group, and the bond breaks afterwards", "lowest_path_found": [{"point": "the reactants' complex", "molecules": "Si₄H₉O₃F + 2 HF + 3 H₂O", "free_energy_at_25_C_kJ_per_mol": {"ωB97M-V": 34.7, "PBE0-D3(BJ)": 35.2, "r²SCAN-D4": 31.4, "LC-ωPBE-D3(BJ)": 35.6, "ωB97M-V in C-PCM": 41.0}, "energy_without_thermal_terms_by_ωB97M-V_kJ_per_mol": -28.7, "centre": "Si2", "centre's_charge": 2.0, "centre's_neighbours": [{"atoms": "Si2–O7", "group": "O(Si), which leaves", "length_ang": 1.595, "bond_order": 0.77, "charge": -1.01, "hydrogen_bonds_accepted": 0}, {"atoms": "Si2–F1", "group": "F", "length_ang": 1.608, "bond_order": 0.63, "charge": -0.58, "hydrogen_bonds_accepted": 0, "angle_from_the_leaving_atom": 108}, {"atoms": "Si2–O3", "group": "O(Si)", "length_ang": 1.621, "bond_order": 0.73, "charge": -1.01, "hydrogen_bonds_accepted": 1, "angle_from_the_leaving_atom": 109}, {"atoms": "Si2–O5", "group": "O(Si)", "length_ang": 1.601, "bond_order": 0.76, "charge": -1.01, "hydrogen_bonds_accepted": 0, "angle_from_the_leaving_atom": 114}]}, {"point": "saddle 1", "what": "Between the two ends of its descents, Si2–F10 forms and H24 moves from F10 to F9.", "unstable_mode_per_cm": "143i", "that_mode_mostly_changes": ["Si2–F10"], "free_energy_at_25_C_kJ_per_mol": {"ωB97M-V": 57.7, "PBE0-D3(BJ)": 65.8, "r²SCAN-D4": 55.3, "LC-ωPBE-D3(BJ)": 63.5, "ωB97M-V in C-PCM": 75.1}, "energy_without_thermal_terms_by_ωB97M-V_kJ_per_mol": -20.1, "centre": "Si2", "centre's_charge": 1.95, "centre's_neighbours": [{"atoms": "Si2–O7", "group": "O(Si), which leaves", "length_ang": 1.633, "bond_order": 0.73, "charge": -1.0, "hydrogen_bonds_accepted": 1}, {"atoms": "Si2–F1", "group": "F", "length_ang": 1.641, "bond_order": 0.57, "charge": -0.61, "hydrogen_bonds_accepted": 0, "angle_from_the_leaving_atom": 97}, {"atoms": "Si2–O3", "group": "O(Si)", "length_ang": 1.646, "bond_order": 0.69, "charge": -0.99, "hydrogen_bonds_accepted": 1, "angle_from_the_leaving_atom": 116}, {"atoms": "Si2–O5", "group": "O(Si)", "length_ang": 1.618, "bond_order": 0.75, "charge": -1.0, "hydrogen_bonds_accepted": 0, "angle_from_the_leaving_atom": 121}, {"atoms": "Si2–F10", "group": "F", "length_ang": 2.202, "bond_order": 0.19, "charge": -0.59, "hydrogen_bonds_accepted": 1, "angle_from_the_leaving_atom": 81}], "other_changing_bonds": [{"atoms": "F9–H24", "length_ang": 1.041, "bond_order": 0.52}, {"atoms": "F10–H24", "length_ang": 1.277, "bond_order": 0.29}]}, {"point": "intermediate 1", "what": "an adduct", "molecules": "Si₄H₉O₃F₂⁻ + HF + H₃O⁺ + 2 H₂O", "free_energy_at_25_C_kJ_per_mol": {"ωB97M-V": 35.5, "PBE0-D3(BJ)": 42.6, "r²SCAN-D4": 30.8, "LC-ωPBE-D3(BJ)": 40.5, "ωB97M-V in C-PCM": 51.1}, "energy_without_thermal_terms_by_ωB97M-V_kJ_per_mol": -39.9, "centre": "Si2", "centre's_charge": 1.94, "centre's_neighbours": [{"atoms": "Si2–O7", "group": "O(Si), which leaves", "length_ang": 1.689, "bond_order": 0.64, "charge": -0.98, "hydrogen_bonds_accepted": 1}, {"atoms": "Si2–F1", "group": "F", "length_ang": 1.686, "bond_order": 0.51, "charge": -0.64, "hydrogen_bonds_accepted": 0, "angle_from_the_leaving_atom": 90}, {"atoms": "Si2–O3", "group": "O(Si)", "length_ang": 1.679, "bond_order": 0.65, "charge": -0.99, "hydrogen_bonds_accepted": 1, "angle_from_the_leaving_atom": 118}, {"atoms": "Si2–O5", "group": "O(Si)", "length_ang": 1.656, "bond_order": 0.7, "charge": -1.01, "hydrogen_bonds_accepted": 0, "angle_from_the_leaving_atom": 121}, {"atoms": "Si2–F9", "group": "F", "length_ang": 1.75, "bond_order": 0.45, "charge": -0.62, "hydrogen_bonds_accepted": 0, "angle_from_the_leaving_atom": 89}], "imaginary_modes_counted_as_real_per_cm": ["27i"]}, {"point": "saddle 2", "what": "Between the two ends of its descents, H25 moves from O11 to F9 and H30 moves from O13 to O7.", "unstable_mode_per_cm": "440i", "that_mode_mostly_changes": ["O7–H30", "O13–H30"], "free_energy_at_25_C_kJ_per_mol": {"ωB97M-V": 48.4, "PBE0-D3(BJ)": 50.7, "r²SCAN-D4": 39.8, "LC-ωPBE-D3(BJ)": 49.3, "ωB97M-V in C-PCM": 60.4}, "energy_without_thermal_terms_by_ωB97M-V_kJ_per_mol": -18.7, "centre": "Si2", "centre's_charge": 1.95, "centre's_neighbours": [{"atoms": "Si2–O7", "group": "O(Si), which leaves", "length_ang": 1.828, "bond_order": 0.46, "charge": -0.92, "hydrogen_bonds_accepted": 1}, {"atoms": "Si2–F1", "group": "F", "length_ang": 1.644, "bond_order": 0.59, "charge": -0.58, "hydrogen_bonds_accepted": 1, "angle_from_the_leaving_atom": 87}, {"atoms": "Si2–O3", "group": "O(Si)", "length_ang": 1.65, "bond_order": 0.69, "charge": -1.01, "hydrogen_bonds_accepted": 0, "angle_from_the_leaving_atom": 87}, {"atoms": "Si2–O5", "group": "O(Si)", "length_ang": 1.658, "bond_order": 0.68, "charge": -1.0, "hydrogen_bonds_accepted": 1, "angle_from_the_leaving_atom": 91}, {"atoms": "Si2–F10", "group": "F", "length_ang": 1.69, "bond_order": 0.53, "charge": -0.62, "hydrogen_bonds_accepted": 0, "angle_from_the_leaving_atom": 176}], "other_changing_bonds": [{"atoms": "O7–H30", "length_ang": 1.251, "bond_order": 0.37}, {"atoms": "F9–H25", "length_ang": 1.093, "bond_order": 0.46}, {"atoms": "O11–H25", "length_ang": 1.267, "bond_order": 0.37}, {"atoms": "O13–H30", "length_ang": 1.17, "bond_order": 0.46}]}, {"point": "intermediate 2", "what": "an adduct", "molecules": "Si₄H₁₀O₃F₂ + HF + 3 H₂O", "free_energy_at_25_C_kJ_per_mol": {"ωB97M-V": 46.0, "PBE0-D3(BJ)": 52.3, "r²SCAN-D4": 44.8, "LC-ωPBE-D3(BJ)": 49.9, "ωB97M-V in C-PCM": 53.5}, "energy_without_thermal_terms_by_ωB97M-V_kJ_per_mol": -26.6, "centre": "Si2", "centre's_charge": 1.97, "centre's_neighbours": [{"atoms": "Si2–O7", "group": "OH(Si), which leaves", "length_ang": 1.907, "bond_order": 0.39, "charge": -0.85, "hydrogen_bonds_accepted": 0}, {"atoms": "Si2–F1", "group": "F", "length_ang": 1.622, "bond_order": 0.62, "charge": -0.58, "hydrogen_bonds_accepted": 0, "angle_from_the_leaving_atom": 86}, {"atoms": "Si2–O3", "group": "O(Si)", "length_ang": 1.647, "bond_order": 0.69, "charge": -1.0, "hydrogen_bonds_accepted": 1, "angle_from_the_leaving_atom": 90}, {"atoms": "Si2–O5", "group": "O(Si)", "length_ang": 1.635, "bond_order": 0.7, "charge": -1.01, "hydrogen_bonds_accepted": 0, "angle_from_the_leaving_atom": 85}, {"atoms": "Si2–F9", "group": "F", "length_ang": 1.689, "bond_order": 0.52, "charge": -0.59, "hydrogen_bonds_accepted": 1, "angle_from_the_leaving_atom": 176}]}, {"point": "saddle 3", "what": "Between the two ends of its descents, Si2–O7 breaks.", "unstable_mode_per_cm": "101i", "that_mode_mostly_changes": ["Si2–O7"], "free_energy_at_25_C_kJ_per_mol": {"ωB97M-V": 55.5, "PBE0-D3(BJ)": 63.8, "r²SCAN-D4": 57.3, "LC-ωPBE-D3(BJ)": 61.6, "ωB97M-V in C-PCM": 63.1}, "energy_without_thermal_terms_by_ωB97M-V_kJ_per_mol": -20.4, "centre": "Si2", "centre's_charge": 1.99, "centre's_neighbours": [{"atoms": "Si2–O7", "group": "OH(Si), which leaves", "length_ang": 2.181, "bond_order": 0.24, "charge": -0.86, "hydrogen_bonds_accepted": 0}, {"atoms": "Si2–F1", "group": "F", "length_ang": 1.613, "bond_order": 0.62, "charge": -0.56, "hydrogen_bonds_accepted": 0, "angle_from_the_leaving_atom": 80}, {"atoms": "Si2–O3", "group": "O(Si)", "length_ang": 1.625, "bond_order": 0.72, "charge": -1.0, "hydrogen_bonds_accepted": 1, "angle_from_the_leaving_atom": 85}, {"atoms": "Si2–O5", "group": "O(Si)", "length_ang": 1.622, "bond_order": 0.74, "charge": -1.0, "hydrogen_bonds_accepted": 1, "angle_from_the_leaving_atom": 85}, {"atoms": "Si2–F9", "group": "F", "length_ang": 1.639, "bond_order": 0.58, "charge": -0.61, "hydrogen_bonds_accepted": 0, "angle_from_the_leaving_atom": 175}]}, {"point": "the products' complex", "molecules": "Si₃H₆O₂F₃⁻ + SiH₄O + H₃O⁺ + 2 H₂O", "free_energy_at_25_C_kJ_per_mol": {"ωB97M-V": 21.2, "PBE0-D3(BJ)": 29.6, "r²SCAN-D4": 16.8, "LC-ωPBE-D3(BJ)": 30.7, "ωB97M-V in C-PCM": 36.1}, "energy_without_thermal_terms_by_ωB97M-V_kJ_per_mol": -62.3, "centre": "Si2", "centre's_charge": 1.99, "centre's_neighbours": [{"atoms": "Si2–O7", "group": "OH(Si), which leaves", "length_ang": 3.729, "bond_order": 0, "charge": -0.89, "hydrogen_bonds_accepted": 1}, {"atoms": "Si2–F1", "group": "F", "length_ang": 1.714, "bond_order": 0.49, "charge": -0.62, "hydrogen_bonds_accepted": 0}, {"atoms": "Si2–O3", "group": "O(Si)", "length_ang": 1.667, "bond_order": 0.66, "charge": -1.0, "hydrogen_bonds_accepted": 1}, {"atoms": "Si2–O5", "group": "O(Si)", "length_ang": 1.677, "bond_order": 0.65, "charge": -0.99, "hydrogen_bonds_accepted": 1}, {"atoms": "Si2–F9", "group": "F", "length_ang": 1.697, "bond_order": 0.5, "charge": -0.61, "hydrogen_bonds_accepted": 1}, {"atoms": "Si2–F10", "group": "F", "length_ang": 1.635, "bond_order": 0.61, "charge": -0.59, "hydrogen_bonds_accepted": 0}]}], "barrier": {"at_25_C_kJ_per_mol": {"ωB97M-V": 57.7, "PBE0-D3(BJ)": 65.8, "r²SCAN-D4": 57.3, "LC-ωPBE-D3(BJ)": 63.5, "ωB97M-V in C-PCM": 75.1}, "range_over_the_methods_kJ_per_mol": 17.8, "that_range_as_percent_of_ωB97M-V's_barrier": 31, "by_ωB97M-V_it_runs": "from the separate reactants to saddle 1", "its_parts_by_ωB97M-V_kJ_per_mol": {"energy_in_a_vacuum": 2.6, "the_continuum": -22.7, "zero_point_energy": 13.5, "thermal_enthalpy": -3.9, "minus_T_times_entropy": 68.2}, "the_same_rise_by_the_structures'_B3LYP-D4_kJ_per_mol": 67.3}, "rates": [{"celsius": 25, "barrier_by_ωB97M-V_kJ_per_mol": 57.7, "log10_of_the_rate_per_second_with_1_mol_per_L_of_etchant_with_its_parts_together": {"ωB97M-V": 2.7, "PBE0-D3(BJ)": 1.3, "r²SCAN-D4": 2.8, "LC-ωPBE-D3(BJ)": 1.7, "ωB97M-V in C-PCM": -0.4}}, {"celsius": 80, "barrier_by_ωB97M-V_kJ_per_mol": 69.8, "log10_of_the_rate_per_second_with_1_mol_per_L_of_etchant_with_its_parts_together": {"ωB97M-V": 2.5, "PBE0-D3(BJ)": 1.4, "r²SCAN-D4": 2.7, "LC-ωPBE-D3(BJ)": 1.7, "ωB97M-V in C-PCM": 0.0}}], "another_path": {"mechanism": "associative: the centre takes a new group, and the bond breaks afterwards", "points": ["the reactants' complex", "saddle 1", "intermediate 1", {"point": "saddle 4", "what": "Between the two ends of its descents, Si2–O7 breaks and H30 moves from O13 to O7.", "unstable_mode_per_cm": "144i", "that_mode_mostly_changes": ["Si2–O7"], "free_energy_at_25_C_kJ_per_mol": {"ωB97M-V": 53.1, "PBE0-D3(BJ)": 63.2, "r²SCAN-D4": 56.7, "LC-ωPBE-D3(BJ)": 60.8, "ωB97M-V in C-PCM": 61.7}, "energy_without_thermal_terms_by_ωB97M-V_kJ_per_mol": -17.2, "centre": "Si2", "centre's_charge": 2.0, "centre's_neighbours": [{"atoms": "Si2–O7", "group": "OH(Si), which leaves", "length_ang": 2.266, "bond_order": 0.2, "charge": -0.87, "hydrogen_bonds_accepted": 0}, {"atoms": "Si2–F1", "group": "F", "length_ang": 1.607, "bond_order": 0.63, "charge": -0.56, "hydrogen_bonds_accepted": 0, "angle_from_the_leaving_atom": 79}, {"atoms": "Si2–O3", "group": "O(Si)", "length_ang": 1.626, "bond_order": 0.72, "charge": -1.0, "hydrogen_bonds_accepted": 1, "angle_from_the_leaving_atom": 82}, {"atoms": "Si2–O5", "group": "O(Si)", "length_ang": 1.608, "bond_order": 0.75, "charge": -1.01, "hydrogen_bonds_accepted": 0, "angle_from_the_leaving_atom": 82}, {"atoms": "Si2–F9", "group": "F", "length_ang": 1.636, "bond_order": 0.59, "charge": -0.6, "hydrogen_bonds_accepted": 0, "angle_from_the_leaving_atom": 176}], "other_changing_bonds": [{"atoms": "O7–H30", "length_ang": 1.022, "bond_order": 0.66}, {"atoms": "O13–H30", "length_ang": 1.552, "bond_order": 0.18}]}, "the products' complex"], "barrier_at_25_C_kJ_per_mol": {"ωB97M-V": 57.7, "PBE0-D3(BJ)": 65.8, "r²SCAN-D4": 56.7, "LC-ωPBE-D3(BJ)": 63.5, "ωB97M-V in C-PCM": 75.1}}, "net_reaction": {"about": "That bond's reaction with the neutral reagent, between separate molecules in the continuum with no explicit water, each at 1 mol/L but for water, which is pure. Against eight measured equilibria, ωB97M-V's net reactions are 28 kJ/mol (109%) too favourable for the four in which HF replaces a borate's OH, and 6 (47%) off on average for the rest. Against the NBS tables (Wagman et al., J. Phys. Chem. Ref. Data 11, Suppl. 2, 1982), ωB97M-V in SMD hydrates a lone HF 14 kJ/mol (43%) too weakly, and a water 4 kJ/mol (16%) too strongly, which by itself makes the side with HF too high.", "smiles": "F + F[Si](O[SiH3])(O[SiH3])O[SiH3] >> F[Si](F)(O[SiH3])O[SiH3] + O[SiH3]", "free_energy_at_25_C_kJ_per_mol": {"ωB97M-V": -23.7, "PBE0-D3(BJ)": -21.8, "r²SCAN-D4": -26.6, "LC-ωPBE-D3(BJ)": -19.7, "CCSD(T)": -23.1, "ωB97M-V in C-PCM": -20.4}, "energy_without_thermal_terms_by_ωB97M-V_kJ_per_mol": -16.1}, "other_saddles_or_held_points": {"about": "These are the structures' own B3LYP-D4 energies, with no thermal terms, above the reactants' complex. None is on the paths above.", "list": [{"between": ["the products' complex", "an adduct"], "is_a_saddle": true, "energy_kJ_per_mol": 27.4, "changing_bonds_ang": ["Si–O 3.08"]}, {"between": ["intermediate 2", "an adduct"], "is_a_saddle": true, "energy_kJ_per_mol": 46.4, "changing_bonds_ang": ["Si–F 2.23", "F–H 1.08", "O–H 1.29"]}]}, "starts_in_the_search": 9942, "series": ["Si–OSiH₃, with F or OSiH₃ on the centre, in which what changes is the number of OSiH₃ groups on the centre", "Si(OSiH₃)₂R–OSiH₃, in which what changes is the group R on the centre", "Si(OSiH₃)₂F–OSiH₃ with each etchant"], "structures_ang": {"the separate cluster": ["F -1.086 2.367 -0.563", "Si -0.433 0.937 -0.238", "O 0.934 1.213 0.558", "Si 2.558 0.988 0.772", "O -1.490 0.125 0.658", "Si -1.911 -0.629 2.069", "O -0.168 0.209 -1.644", "Si -0.313 -1.086 -2.662", "H 3.202 2.317 0.859", "H 2.765 0.236 2.030", "H 3.104 0.226 -0.376", "H -2.403 -1.984 1.737", "H -2.980 0.158 2.723", "H -0.724 -0.715 2.952", "H 1.004 -1.755 -2.765", "H -0.735 -0.583 -3.988", "H -1.322 -2.026 -2.122"], "the reactants' complex": ["F 3.063 0.413 -1.390", "Si 1.653 0.134 -0.670", "O 0.495 0.381 -1.778", "Si -0.106 -0.271 -3.193", "O 1.663 -1.392 -0.185", "Si 1.680 -2.609 0.933", "O 1.479 1.185 0.517", "Si 1.873 2.245 1.719", "F -1.361 1.707 1.990", "F -3.287 0.535 -1.278", "O -2.201 -1.693 -0.077", "O -0.870 -0.632 1.955", "O -1.581 2.122 -0.653", "H 1.015 -0.491 -4.135", "H -1.070 0.706 -3.738", "H -0.774 -1.555 -2.884", "H 1.958 -2.055 2.277", "H 0.376 -3.304 0.911", "H 2.755 -3.551 0.545", "H 3.328 2.522 1.644", "H 1.115 3.497 1.516", "H 1.547 1.636 3.025", "H -1.157 0.683 2.000", "H -2.579 1.230 -1.014", "H -1.626 -2.146 -0.713", "H -2.612 -0.956 -0.578", "H -1.364 -1.056 1.192", "H -1.176 -1.082 2.757", "H -1.479 2.057 0.326", "H -0.759 1.741 -1.019"], "saddle 1": ["F 2.718 -0.001 0.381", "Si 1.296 -0.126 -0.427", "O 0.657 1.331 -0.003", "Si 0.345 2.786 -0.755", "O 1.880 -0.285 -1.928", "Si 1.373 -0.548 -3.483", "O 0.711 -1.414 0.387", "Si -0.474 -2.560 0.142", "F -2.507 0.779 -0.783", "F -0.614 -0.352 -1.498", "O -2.689 0.500 1.885", "O -0.351 1.138 2.541", "O 0.904 -0.980 3.227", "H -0.634 3.496 0.094", "H 1.606 3.558 -0.840", "H -0.192 2.557 -2.112", "H 0.656 -1.836 -3.603", "H 0.535 0.568 -3.972", "H 2.611 -0.609 -4.295", "H -0.375 -3.152 -1.208", "H -0.191 -3.607 1.153", "H -1.822 -2.013 0.396", "H -2.681 0.584 0.901", "H -1.659 0.273 -1.110", "H -1.339 0.851 2.313", "H -2.851 -0.442 2.056", "H 0.145 0.314 2.913", "H 0.071 1.321 1.662", "H 1.768 -0.826 3.642", "H 1.101 -1.305 2.325"], "intermediate 1": ["F 0.512 -1.188 -1.248", "Si -0.495 -1.015 0.094", "O -1.671 -0.302 -0.869", "Si -3.199 0.239 -0.494", "O -0.491 -2.650 0.361", "Si -1.186 -3.642 1.479", "O 0.659 -0.019 0.822", "Si 0.638 0.694 2.333", "F -1.522 -0.779 1.491", "F 1.398 1.518 -2.958", "O 2.550 0.781 -0.797", "O 3.644 2.792 0.333", "O -0.716 0.493 -3.278", "H -3.771 0.716 -1.776", "H -3.154 1.367 0.464", "H -4.039 -0.856 0.039", "H -0.710 -3.332 2.848", "H -0.778 -5.025 1.131", "H -2.666 -3.554 1.438", "H 1.932 1.410 2.434", "H -0.466 1.671 2.456", "H 0.559 -0.326 3.401", "H 2.102 1.082 -1.648", "H 0.435 1.069 -3.099", "H 1.826 0.431 -0.176", "H 3.001 1.593 -0.349", "H 3.423 2.775 1.280", "H 4.614 2.761 0.300", "H -1.062 0.164 -2.404", "H -1.368 1.133 -3.608"], "saddle 2": ["F 0.715 1.641 -0.418", "Si 0.772 -0.001 -0.477", "O 2.179 -0.835 -0.262", "Si 3.354 -1.516 -1.202", "O -0.682 -0.781 -0.647", "Si -1.604 -1.776 0.308", "O 0.603 0.016 1.343", "Si 1.700 -0.674 2.411", "F -2.675 2.456 0.601", "F 0.983 0.087 -2.152", "O -1.713 2.679 -1.543", "O -2.195 0.363 -2.726", "O -1.029 1.510 2.325", "H 4.074 -0.477 -1.976", "H 2.768 -2.513 -2.129", "H 4.296 -2.189 -0.279", "H -0.745 -2.772 0.989", "H -2.358 -0.993 1.313", "H -2.552 -2.462 -0.597", "H 1.797 -2.135 2.219", "H 3.030 -0.035 2.323", "H 1.120 -0.397 3.748", "H -1.674 1.868 1.640", "H -1.606 -0.165 -2.145", "H -2.243 2.558 -0.398", "H -0.752 2.635 -1.386", "H -1.825 0.271 -3.618", "H -1.926 1.847 -2.068", "H -1.558 1.007 2.969", "H -0.253 0.785 1.833"], "intermediate 2": ["F 1.250 -0.608 1.072", "Si 0.065 -0.752 -0.025", "O -1.146 0.361 0.064", "Si -1.859 1.425 -0.999", "O 0.191 -1.767 -1.301", "Si -0.310 -3.278 -1.759", "O 1.085 0.456 -1.090", "Si 1.759 0.117 -2.610", "F -0.737 -1.873 0.952", "F 0.851 2.414 2.674", "O -1.187 1.166 2.801", "O -0.910 -1.361 3.704", "O 1.785 2.529 0.145", "H -1.140 2.718 -0.981", "H -3.252 1.616 -0.541", "H -1.836 0.850 -2.363", "H 0.292 -4.304 -0.877", "H 0.153 -3.470 -3.150", "H -1.787 -3.363 -1.698", "H 2.502 1.351 -2.950", "H 0.683 -0.122 -3.588", "H 2.685 -1.029 -2.517", "H -0.813 -1.718 2.799", "H 1.382 3.314 -0.260", "H -1.374 0.914 1.873", "H -0.030 1.858 2.749", "H -1.058 0.292 3.261", "H -0.070 -1.567 4.144", "H 1.439 2.503 1.069", "H 1.386 1.330 -0.593"], "saddle 3": ["F -0.328 -1.889 -2.096", "Si -0.500 -1.319 -0.597", "O -1.550 -0.101 -0.360", "Si -2.493 1.027 -1.134", "O 0.718 -1.519 0.456", "Si 2.341 -1.184 0.630", "O 0.779 0.222 -1.462", "Si 1.369 0.289 -3.031", "F -1.440 -2.553 -0.070", "F 0.187 2.029 2.496", "O -1.524 0.354 2.534", "O -0.377 -2.009 3.125", "O 0.853 2.411 -0.106", "H -3.683 0.352 -1.698", "H -1.722 1.679 -2.215", "H -2.893 2.014 -0.109", "H 2.798 -2.030 1.753", "H 2.541 0.241 0.963", "H 3.071 -1.541 -0.605", "H 2.177 1.526 -3.135", "H 0.250 0.331 -3.998", "H 2.208 -0.904 -3.268", "H -0.998 -2.742 3.257", "H 0.603 2.292 0.839", "H -1.743 0.203 1.595", "H -0.547 1.294 2.529", "H -1.146 -0.516 2.844", "H -0.007 -2.149 2.233", "H 0.266 3.105 -0.446", "H 0.792 1.089 -0.924"], "the products' complex": ["F -0.506 2.986 0.972", "Si -0.662 1.279 0.999", "O -1.186 1.272 -0.584", "Si -1.501 2.508 -1.656", "O 0.977 1.118 1.318", "Si 2.121 2.307 1.605", "O -0.973 -1.137 -1.824", "Si -2.026 -2.320 -1.315", "F -0.872 -0.403 1.078", "F -1.716 1.437 2.238", "O 0.319 -2.682 2.065", "O 2.068 -1.251 0.845", "O 1.702 -1.616 -1.627", "H -0.271 3.276 -1.955", "H -1.983 1.848 -2.890", "H -2.553 3.405 -1.127", "H 2.307 3.163 0.414", "H 1.748 3.119 2.783", "H 3.374 1.568 1.882", "H -3.262 -1.705 -0.776", "H -1.404 -3.181 -0.279", "H -2.341 -3.151 -2.501", "H 0.042 -3.472 1.573", "H -0.366 -2.012 1.870", "H 0.740 -1.428 -1.782", "H 1.663 -0.353 1.048", "H 1.948 -1.399 -0.182", "H 1.464 -1.926 1.324", "H 2.187 -0.978 -2.173", "H -1.038 -0.274 -1.344"], "saddle 4": ["F -1.043 -2.150 -1.663", "Si -1.054 -1.375 -0.255", "O -2.136 -0.172 -0.093", "Si -2.733 1.085 -1.020", "O 0.334 -1.299 0.554", "Si 1.137 -1.796 1.911", "O -0.019 0.149 -1.574", "Si 0.634 -0.131 -3.083", "F -1.836 -2.533 0.596", "F 0.181 1.546 2.524", "O -2.043 0.560 2.664", "O 3.706 0.783 -0.154", "O 1.173 1.851 -0.055", "H -2.809 0.679 -2.439", "H -1.897 2.291 -0.850", "H -4.091 1.345 -0.493", "H 1.535 -3.214 1.746", "H 0.264 -1.656 3.098", "H 2.341 -0.950 2.052", "H -0.471 -0.393 -4.030", "H 1.553 -1.294 -3.047", "H 1.386 1.080 -3.488", "H 3.737 0.224 -0.947", "H 0.827 1.745 0.854", "H -2.261 0.218 1.772", "H -0.732 1.124 2.590", "H -2.054 -0.215 3.250", "H 3.824 0.162 0.583", "H 2.098 1.503 -0.029", "H 0.448 0.835 -0.977"]}, "run_times": ["search by a learned potential (OrbMol-v2) plus a model of solvation (30 atoms): 682 s on 32 vCPUs (AMD EPYC).", "convergence of saddles, with the descents to their ends, by B3LYP-D4 in C-PCM water, in PySCF, 6 runs (30 atoms): 757 to 1,180 s each on 16 vCPUs (AMD EPYC, Intel Xeon).", "relaxation of the lowest candidates by B3LYP-D4 in C-PCM water, in PySCF, 5 runs (30 atoms): 226 to 652 s each on 16 vCPUs (AMD EPYC, Intel Xeon).", "vibrations by B3LYP-D4 in C-PCM water, in PySCF, 8 runs (30 atoms): 635 to 1,086 s each on 32 vCPUs (AMD EPYC, Intel Xeon).", "def2-TZVPD single points in PySCF, in four functionals in SMD water, and in ωB97M-V also in C-PCM and a vacuum, 11 runs (30 atoms): 647 to 934 s each on 8 vCPUs (AMD EPYC, Intel Xeon).", "search by a learned potential (OrbMol-v2) plus a model of solvation, 4 runs (13 to 17 atoms): 125 to 192 s each on 16 vCPUs (AMD EPYC).", "relaxation of the lowest candidates by B3LYP-D4 in C-PCM water, in PySCF (17 atoms): 213 s on 8 vCPUs (AMD EPYC).", "vibrations by B3LYP-D4 in C-PCM water, in PySCF, 2 runs (13 to 17 atoms): 110 to 227 s each on 16 vCPUs (AMD EPYC, Intel Xeon).", "relaxation of the lowest candidates by B3LYP-D4 in C-PCM water, in PySCF, 5 runs (2 to 13 atoms): 12 to 272 s each on 4 vCPUs (AMD EPYC).", "vibrations by B3LYP-D4 in C-PCM water, in PySCF, 4 runs (2 to 13 atoms): 7 to 180 s each on 4 vCPUs (AMD EPYC).", "def2-TZVPD single points in PySCF, in four functionals in SMD water, and in ωB97M-V also in C-PCM and a vacuum, 6 runs (2 to 17 atoms): 11 to 256 s each on 4 vCPUs (AMD EPYC).", "search by a learned potential (OrbMol-v2) plus a model of solvation, 2 runs (2 to 6 atoms): 11 to 18 s each on 4 vCPUs (AMD EPYC)."]}